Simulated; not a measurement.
{"formula": "K2Zn2BiSb", "space_group": "P-6m2", "property": "relaxed structure and formation energy", "method": {"name": "r²SCAN+rVV10", "program": "dft"}, "notes": ["A learned potential took the relaxation's first steps, and DFT finished it. No distortion of lower symmetry was looked for, except any that an order of spins or orbitals brings, so the crystal may be unstable against one.", "The values with spin–orbit coupling rest on a further run, with no atom moved. All the others leave it out.", "The hull is built from a list of measured and predicted phases of these elements, in the same method. Most of those were relaxed by a learned potential and then loosely by DFT, which in a few left the potential's cell as it was.", "Without spin–orbit coupling, which lowers free atoms of Tl, Pb, Bi and Po, the cohesive energy is too high.", "A label such as Zn1 counts that element's sites, in the structure's order.", "Our list of phases has no other structure of this formula, so none was compared.", "Its two gaps alone don't show whether spin–orbit coupling has inverted the bands.", "Without spin–orbit coupling, the gap in r²SCAN+rVV10 of a compound of Pb, Bi or Po can be far wider than the real one, as it is in PbTe and Bi₂Te₃."], "caution": "Some of these results are doubtful; see the notes after them.", "values": {"formation_energy_eV_per_atom": -0.426, "energy_above_hull_meV_per_atom": 4, "cohesive_energy_eV_per_atom": 2.19, "band_gap_eV": 0.08, "gap_is_direct": true, "least_direct_gap_eV": 0.08, "density_g_per_cm3": 4.75, "volume_Å3_per_atom": 31.48, "magnetic_order": "none", "formation_energy_with_spin_orbit_eV_per_atom": -0.419, "band_gap_with_spin_orbit_eV": 0.28, "least_direct_gap_with_spin_orbit_eV": 0.28, "dimensions_of_bonding": 3, "is_polar": false, "nearest_neighbours_Å": {"Zn–Bi": 2.64, "Zn–Sb": 2.64, "K–Zn": 3.69}, "neighbours": {"K": "6 Zn (3 at 3.69 and 3 at 3.73 Å), 3 Sb at 3.69 Å, 3 Bi at 3.73 Å and 6 K at 4.57 Å", "Zn1": "3 Sb at 2.64 Å and 6 K at 3.69 Å", "Zn2": "3 Bi at 2.64 Å and 6 K at 3.73 Å", "Bi": "3 Zn at 2.64 Å and 6 K at 3.73 Å", "Sb": "3 Zn at 2.64 Å and 6 K at 3.69 Å"}, "lowest_mixture_of_other_formulas": [{"formula": "KZnBi", "space_group": "P6_3/mmc", "share_of_atoms": 0.5, "formation_energy_eV_per_atom": -0.362, "structure_is_by_analogy": true}, {"formula": "KZnSb", "space_group": "P6_3/mmc", "share_of_atoms": 0.5, "formation_energy_eV_per_atom": -0.499, "structure_is_from": "the Materials Project"}], "energy_above_that_mixture_meV_per_atom": 4}, "structure": {"cell": {"a": 4.575, "c": 10.42}, "sites": [["K", "2g", 0, 0, 0.2472], ["Zn", "1c", "1/3", "2/3", 0], ["Zn", "1f", "2/3", "1/3", 0.5], ["Bi", "1d", "1/3", "2/3", 0.5], ["Sb", "1e", "2/3", "1/3", 0]], "relaxed_in": "r²SCAN+rVV10", "before_relaxation": {"source": "a calculated one from the Open Quantum Materials Database", "space_group": "P-6m2", "cell": {"a": 4.648, "c": 10.651}, "sites": [["K", "2g", 0, 0, 0.2482], ["Zn", "1c", "1/3", "2/3", 0], ["Zn", "1f", "2/3", "1/3", 0.5], ["Bi", "1d", "1/3", "2/3", 0.5], ["Sb", "1e", "2/3", "1/3", 0]]}}, "notes_on_the_results": {"notes": ["With a gap as narrow as this crystal's, r²SCAN+rVV10 can put the wrong valley lowest, as it does in Ge.", "The formation energy is relative to bcc K, hcp Zn, rhombohedral Bi and rhombohedral Sb.", "No lower state came from starting with parallel spins.", "The band gap is direct, at Γ."], "on_the_method": {"known_error": "On compounds with a large volume per atom in our tests, it missed measured formation enthalpies by 0.06 eV per atom and volumes by 1.7% on average. Its competing phases and elements may have used any of our builds. Put on one zero, their energies agreed within 0.13 meV per atom in nine of ten, but about one magnetic run in fifty ended in another state."}}, "run_times": {"relaxation_and_ground_state": ["The learned potential PET-MAD, first guess at the structure, which DFT may not use (6 atoms): 12 s on 4 vCPUs (AMD EPYC).", "r²SCAN+rVV10 single point, 6 runs (6 atoms): from 11 s (256 k-points, light settings) to 28 s (605 k-points) on 4 vCPUs (Intel Xeon), summing to 2.0 min.", "r²SCAN+rVV10 relaxation (6 atoms, 256 k-points, 5 steps): 29 s on 4 vCPUs (Intel Xeon).", "r²SCAN+rVV10 single point with band energies (6 atoms, 324 k-points, bands at 114 k-points): 19 s on 16 vCPUs (Intel Xeon).", "r²SCAN+rVV10 single point with band energies (6 atoms, 324 k-points, bands at 3 k-points): 22 s on 4 vCPUs (Intel Xeon).", "r²SCAN+rVV10+SOC single point with band energies, 2 runs (6 atoms, 196 k-points): 9 s (with a search for the band edges over many further k-points) and 12 s (bands at 7 k-points) on 16 vCPUs (Intel Xeon).", "Together these used 23 vCPU-minutes."]}}